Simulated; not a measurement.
{"formula": "LaPt2Zn2", "space_group": "I4/mmm", "property": "phonon-limited electrical resistivity", "method": {"name": "Harmonic phonons and their coupling to the electrons by linear response in PBEsol, with spin–orbit coupling, and then the Boltzmann equation, whose result our own script scales to the converged plasma energy", "program": "dft", "known_error": "In our tests on 16 heavy metals it gave 0.6 to 1.3 times the measured resistivities, and typically 0.85 times."}, "notes": ["The mesh of phonons stands for a supercell 16 Å wide. The electrons' smearing of 0.4 eV, with which the phonons were calculated, can hide a weak charge-density wave. For the sums over the Fermi surface, the phonons and their coupling were interpolated onto a much denser mesh.", "The resistivity that is given without an axis is the inverse of the conductivity's mean over directions, the mean free path is a mean too, and the plasma energy a root mean square.", "In our tests on 19 superconductors, which were without spin–orbit coupling, λ in PBEsol missed the value inferred from experiment by a factor of 1.4 on average.", "It's in PBEsol since we don't run r²SCAN's linear response with spin–orbit coupling."], "caution": "Some of these results are doubtful; see the notes after them.", "values": {"resistivity_300K_microohm_cm": 25, "resistivity_by_axis_300K_microohm_cm": {"a": 23, "c": 30}, "resistivity_rise_300K_percent_per_K": 0.34, "resistivity_77K_microohm_cm": 5.6, "resistivity_of_8nm_wire_along_best_of_three_axes_300K_microohm_cm": 35, "current_weighted_mean_free_path_300K_nm": 6.0, "drude_lifetime_300K_fs": 8.7, "electronic_thermal_conductivity_by_wiedemann_franz_300K_W_per_m_K": 29, "plasma_energy_eV": 4.7, "plasma_energy_by_axis_eV": {"a": 4.9, "c": 4.5}, "root_mean_square_fermi_speed_1e6_m_per_s": 0.62, "states_of_both_spins_at_fermi_level_per_eV_per_atom": 0.42, "electron_phonon_coupling_lambda": 0.5, "transport_electron_phonon_coupling": 0.48, "phonon_energy_below_which_half_of_the_transport_coupling_lies_meV": 6.5, "phonon_energy_below_which_half_of_the_resistivity_at_77K_lies_meV": 5.5}, "structure": {"cell": {"a": 4.04, "c": 11.887}, "sites": [["La", "2a", 0, 0, 0], ["Pt", "4e", 0, 0, 0.3851], ["Zn", "4d", 0, 0.5, 0.25]], "relaxed_in": "r²SCAN", "starting_structure": "a calculated one from the Open Quantum Materials Database"}, "ground_state": {"method": "r²SCAN", "program": "dft", "energy_above_hull_meV_per_atom": 0, "magnetic_order": "none"}, "notes_on_the_results": {"notes": ["The values aren't for the structure given, but for the one to which it relaxes again in PBEsol without spin–orbit coupling, where its volume is 2.5% smaller.", "In μΩ cm, the resistivity is 1207 times the transport coupling, λ_tr, over the square of the plasma energy in eV, times 0.99 for how fully 300 K excites the phonons, and times 0.98 for the rest: the current favours the states that scatter least, and the bands change within kT of the Fermi level. The rise with temperature and the value at 77 K are by Ziman's formula, which at 77 K lay 10 to 80% above the full Boltzmann equation in our tests.", "The wire is a square one along a, the best of three directions at right angles, whose walls scatter every electron diffusely. Wires in other directions may differ: in our two tests on cubic metals, they gave up to 7% more in NiAl, and about twice as much in ReO₃.", "The mean free path isn't scaled to the converged plasma energy, and its convergence with the mesh for the Fermi surface wasn't checked. With an eighth of the points on the mesh for the Fermi surface, the resistivity comes out 1% higher, and the wire's differs by 1%. The full mesh's density of states is within 3% of the converged one. There were 2 runs, in which the phonons' mesh, the k-points and the Fermi surface's mesh stood for supercells of the following widths. At 11, 34 and 90 Å, the softest phonons depended much on their interpolation, and λ was 0.48. The run at 16, 32 and 96 Å gave this result. At q = (0.5, 0, 0.5) in the reciprocal axes of the cell that is given, where a distortion would double the primitive cell, the phonons are merely interpolated, so an instability there could be missed. Plainly interpolated, some phonons would be imaginary, and only their correction on a finer mesh of k-points makes them real, so λ is rougher than usual."]}, "run_times": {"this_property": ["PBEsol single point, 2 runs (5 atoms): 4 s (100 k-points) and 8 s (972 k-points) on 4 vCPUs (Intel Xeon).", "PBEsol relaxation (5 atoms, 400 k-points, 6 steps): 11 s on 4 vCPUs (Intel Xeon).", "PBEsol+SOC DFPT electron–phonon coupling with its ground state, Boltzmann resistivity and Eliashberg equations, 2 runs (5 atoms): 2.1 h (256 k-points, 32-point q-mesh, 6,912-point fine k- and q-mesh) and 3.8 h (432 k-points, 16-point q-mesh, 8,192-point fine k- and q-mesh) on 60 vCPUs (Intel Xeon).", "Together these used 353 vCPU-hours."]}}